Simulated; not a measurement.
{"formula": "Fe3Si", "space_group": "Fm-3m", "property": "phonon spectrum", "method": {"name": "harmonic phonons by finite displacements in r²SCAN", "program": "The DFT code for the forces and phonopy 4.13 for the interpolation, with our own scripts for the force constants and sums", "known_error": "In our tests on crystals that r²SCAN makes magnetic metals, the highest optical frequency at Γ, without any longitudinal shift, was typically 4% from the measured one and at worst 19% (12 crystals), but it gave a stable ferromagnet (hcp Co) a large imaginary mode in two programs."}, "notes": ["The force constants are from frozen waves at 6 distinct wavevectors, on a superlattice that is at least 11 Å across.", "The electrons are smeared by 0.15 eV, which weakens any anomaly that comes from the Fermi surface.", "The sums over the modes are given whether or not the crystal survives to each temperature, and leave out anharmonicity, thermal expansion, the electrons' part and the spins' part.", "The k-points can move a metal's low modes far: in our tests a denser mesh raised one by half in one metal, and made a large imaginary one real in another.", "An instability that the Fermi surface causes between the calculated wavevectors could be missed, as could a weak one to a uniform strain.", "The Debye temperature is that of a Debye spectrum with the same mean frequency, and can lie far from the usual one, which rests on the sound waves.", "The dispersion's lines are in the reciprocal axes of the conventional cell, and run from Γ up to the wave that doubles the primitive cell. A point with * is interpolated, which is least sure for the lowest branches, and can make a real mode imaginary.", "The remaining notes are on the crystal's structure and ground state.", "A real form can lie above another if it is made at high pressure or temperature. DFT can also misrank two forms, as r²SCAN puts rutile above anatase, and hcp Co above bcc.", "r²SCAN puts the magnetic metals Cr, Fe and Co too low in energy beside many of their compounds, so one that has been made can seem unstable, most of all where that element is among its competing phases.", "r²SCAN can give a metal moments that are too large, or that the real one lacks, and can choose the wrong order."], "structure": {"cell": {"a": 5.621}, "sites": [["Fe", "4a", 0, 0, 0], ["Fe", "8c", 0.25, 0.25, 0.25], ["Si", "4b", 0.5, 0.5, 0.5]], "relaxed_in": "r²SCAN", "starting_structure": "a measured one from the Crystallography Open Database"}, "values": {"has_imaginary_modes": false, "highest_frequency_cm-1": 358, "optical_frequencies_at_gamma_cm-1": [241, 241, 241, 260, 260, 260, 347, 347, 347], "frequencies_at_zone_boundary_cm-1": {"L": [134, 134, 158, 158, 179, 199, 284, 295, 295, 314, 332, 332], "X": [138, 138, 231, 231, 232, 232, 248, 251, 251, 259, 358, 358]}, "dispersion_cm-1": {"(ζ, 0, 0)": {"ζ = 0": [0, 0, 0, 241, 241, 241, 260, 260, 260, 347, 347, 347], "ζ = 1/4*": [62, 62, 79, 215, 215, 230, 261, 286, 286, 338, 338, 341], "ζ = 1/2": [119, 119, 149, 186, 186, 222, 260, 298, 298, 323, 332, 332], "ζ = 3/4*": [145, 145, 189, 189, 208, 238, 253, 270, 270, 293, 350, 350], "ζ = 1": [138, 138, 231, 231, 232, 232, 248, 251, 251, 259, 358, 358]}, "(ζ, ζ, 0)": {"ζ = 0": [0, 0, 0, 241, 241, 241, 260, 260, 260, 347, 347, 347], "ζ = 1/4*": [18, 87, 136, 189, 208, 232, 257, 293, 296, 321, 334, 351], "ζ = 1/2": [62, 116, 168, 177, 225, 232, 249, 259, 285, 325, 343, 356], "ζ = 3/4*": [112, 143, 164, 198, 227, 227, 238, 259, 295, 312, 330, 355], "ζ = 1": [138, 138, 231, 231, 232, 232, 248, 251, 251, 259, 358, 358]}, "(ζ, ζ, ζ)": {"ζ = 0": [0, 0, 0, 241, 241, 241, 260, 260, 260, 347, 347, 347], "ζ = 1/8*": [33, 33, 91, 213, 228, 228, 269, 269, 286, 333, 346, 346], "ζ = 1/4*": [70, 70, 161, 190, 206, 206, 282, 282, 284, 326, 342, 342], "ζ = 3/8*": [108, 108, 160, 180, 180, 236, 247, 291, 291, 329, 336, 336], "ζ = 1/2": [134, 134, 158, 158, 179, 199, 284, 295, 295, 314, 332, 332]}}, "density_of_states": {"bin_width_cm-1": 20, "percent_of_modes": [0, 0, 1, 1, 2, 5, 6, 4, 8, 6, 8, 8, 9, 8, 8, 3, 11, 11]}, "mean_frequency_cm-1": 235, "mean_frequency_by_element_cm-1": {"Fe": 226, "Si": 264}, "debye_temperature_of_the_mean_frequency_K": 451, "widest_gap_cm-1": 0, "zero_point_energy_meV_per_atom": 43.7, "vibrational_free_energy_meV_per_atom": {"50 K": 44, "100 K": 42, "200 K": 30, "298 K": 8, "600 K": -98, "1000 K": -298}, "vibrational_entropy_J_per_K_mol_atoms": {"50 K": 1.3, "100 K": 5.9, "200 K": 16.7, "298 K": 25.1, "600 K": 41.5, "1000 K": 54.0}, "isochoric_heat_capacity_J_per_K_mol_atoms": {"50 K": 3.2, "100 K": 11.0, "200 K": 19.5, "298 K": 22.2, "600 K": 24.2, "1000 K": 24.7}, "isochoric_specific_heat_at_298_K_J_per_g_K": 0.454, "mean_on_site_force_constant_N_per_m": {"Fe": 187, "Si": 126}, "rms_displacement_along_one_axis_at_298_K_Å": {"Fe": 0.078, "Si": 0.091}, "rms_displacement_along_one_axis_at_0_K_Å": {"Fe": 0.04, "Si": 0.052}}, "measured": ["Measured: Debye temperature 501 K (from elastic constants at 0 K).", "Measured: Debye temperature 437 K (calorimetric).", "Measured: heat capacity 23.5 cal/(mol K) (298 K).", "Measured: heat capacity 24.57 J/(K·mol of atoms) (293 K).", "Measured: standard entropy 24.8 cal/(mol K), or 25.9 J/(K·mol of atoms) (298 K)."], "ground_state": {"method": "r²SCAN", "program": "dft", "energy_above_hull_meV_per_atom": 15, "magnetic_order": "ferromagnetic"}, "notes_on_the_results": {"notes": ["The zone's boundary is listed only where a wave doubles the cell. The softest mode there has 100% of its kinetic energy on Fe, and moves the atoms mostly across the wavevector. Fe moves furthest.", "The spectrum has no gap wider than 6 cm⁻¹.", "The forces are those of its calculated ferromagnetic order at 0 K.", "The remaining notes are on the crystal's structure and ground state.", "The crystal lies 15 meV per atom above another structure of this formula, one from our own calculations in space group Pm-3n."]}, "run_times": {"this_property": ["r²SCAN single point (4 atoms, 3,456 k-points, spin-polarised): 12 s on 4 vCPUs (AMD EPYC).", "r²SCAN single point, 11 runs (spin-polarised): from 2.4 min (4 atoms, 3,456 k-points) to 13 min (16 atoms, 864 k-points) on 16 vCPUs (AMD EPYC), summing to 79 min.", "phonopy, phonon spectrum and thermal properties from given force constants (4 atoms): 2 s on 4 vCPUs (AMD EPYC).", "phonopy, phonon density of states from given force constants (4 atoms): 2 s on 4 vCPUs (AMD EPYC).", "phonopy, phonon dispersion from given force constants (4 atoms): 2 s on 4 vCPUs (AMD EPYC).", "Together these used 21 vCPU-hours."]}}